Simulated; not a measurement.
{"series": "dissociative adsorption, as the face changes (reaction: GeH₃Cl(g) → GeH₃* + Cl*; crystal: Si; cover of the other sites: H)", "what_changes": "the face", "about": "These values are gathered from the members' own records, and the series may have further members that aren't given here. A pair of members is compared in the methods that have both. The methods disagree on it if two put it in opposite orders, each by more than any stated margin, and it's otherwise too close to tell if one is within that margin. Signs are counted likewise. A percentage is null where the mean size is within the margin. Agreement between methods doesn't show that they're right.", "quantities": [{"quantity": "the barrier from the lowest earlier minimum on the surface to the saddle, in eV", "methods_and_checks": [{"for": ["(001)-2×1 with rebonded SB steps, at two neighbouring rebonded atoms at a step's foot (bare Si and bare Si)"], "about": "Plane-wave PAW DFT on slabs in the DFT code, with no zero-point terms. A learned potential proposed the structures, r²SCAN+rVV10 converged them, and any other method is a single point on those. This sort of step missed our check against measurements. Against 3 measured activation energies of hydrides' and HCl's sticking on Si(001) and Ge(001), with zero-point terms added and the lowest of our mechanisms for each, r²SCAN+rVV10 was off by 0.33 eV on average (98% of their mean size), and too low in each. On the same structures the error was 0.26 eV (77%) in HSE06-D3(BJ), 0.21 eV (62%) in rev-vdW-DF2, 0.19 eV (57%) in RPBE. An apparent activation energy of sticking is only a rough measure of the saddle's energy from the gas. RPBE has no dispersion term, so can put a state that dispersion binds, as it does a large adsorbed molecule, far too high. The methods' agreement is therefore also counted without it."}, {"for": ["(110), at two bonded surface atoms (bare Si and bare Si)"], "about": "Plane-wave PAW DFT on slabs in the DFT code, with no zero-point terms. A learned potential proposed the structures, r²SCAN+rVV10 converged them, and any other method is a single point on those. This sort of step missed our check against measurements. Against 3 measured activation energies of hydrides' and HCl's sticking on Si(001) and Ge(001), with zero-point terms added and the lowest of our mechanisms for each, r²SCAN+rVV10 was off by 0.33 eV on average (98% of their mean size), and too low in each. On the same structures the error was 0.26 eV (77%) in HSE06-D3(BJ), 0.21 eV (62%) in rev-vdW-DF2, 0.19 eV (57%) in RPBE. An apparent activation energy of sticking is only a rough measure of the saddle's energy from the gas. RPBE has no dispersion term, so can put a state that dispersion binds, as it does a large adsorbed molecule, far too high. The methods' agreement is therefore also counted without it. A value “on a cluster” is a hybrid's on the slab, corrected to the named method on a cluster that is cut from it, and so isn't independent of that hybrid's."}], "members": [{"member": "(001)-2×1 with rebonded SB steps, at two neighbouring rebonded atoms at a step's foot (bare Si and bare Si)", "note": "Its own record lists a doubt.", "r²SCAN+rVV10": 0.12, "HSE06-D3(BJ)": 0.11, "rev-vdW-DF2": 0.12, "RPBE": 0.13}, {"member": "(110), at two bonded surface atoms (bare Si and bare Si)", "r²SCAN+rVV10": 0.08, "CCSD(T) on a cluster": 0.16, "HSE06-D3(BJ)": 0.07, "rev-vdW-DF2": 0.08, "RPBE": 0.08, "ωB97M-V on a cluster": 0.16}], "agreement": {"margin": 0.03, "all methods but RPBE and CCSD(T) on a cluster and ωB97M-V on a cluster": {"on_each_member's_sign": {"agree": 2, "disagree": 0}, "on_each_pair's_order": {"agree": 1, "disagree": 0}}, "all methods": {"on_each_member's_sign": {"agree": 2, "disagree": 0}, "on_each_pair's_order": {"agree": 1, "disagree": 0}}, "HSE06-D3(BJ) against r²SCAN+rVV10": {"on_each_member's_sign": {"agree": 2, "disagree": 0}, "on_each_pair's_order": {"agree": 1, "disagree": 0}, "mean_difference": -0.01, "mean_absolute_difference_as_percent_of_the_mean_size": 10.0, "mean_absolute_difference_in_changes_between_members_as_percent_of_their_mean_size": 0.0}, "rev-vdW-DF2 against r²SCAN+rVV10": {"on_each_member's_sign": {"agree": 2, "disagree": 0}, "on_each_pair's_order": {"agree": 1, "disagree": 0}, "mean_difference": 0.0, "mean_absolute_difference_as_percent_of_the_mean_size": 0.0, "mean_absolute_difference_in_changes_between_members_as_percent_of_their_mean_size": 0.0}, "RPBE against r²SCAN+rVV10": {"on_each_member's_sign": {"agree": 2, "disagree": 0}, "on_each_pair's_order": {"agree": 1, "disagree": 0}, "mean_difference": 0.005, "mean_absolute_difference_as_percent_of_the_mean_size": 5.0, "mean_absolute_difference_in_changes_between_members_as_percent_of_their_mean_size": 25.0}}}, {"quantity": "the largest rise on the whole way from the reactants to the products, any desorption included, in eV", "methods_and_checks": [{"for": ["(001)-2×1 with rebonded SB steps, at two neighbouring rebonded atoms at a step's foot (bare Si and bare Si)"], "about": "Plane-wave PAW DFT on slabs in the DFT code, with no zero-point terms. A learned potential proposed the structures, r²SCAN+rVV10 converged them, and any other method is a single point on those. This sort of step missed our check against measurements. Against 3 measured activation energies of hydrides' and HCl's sticking on Si(001) and Ge(001), with zero-point terms added and the lowest of our mechanisms for each, r²SCAN+rVV10 was off by 0.33 eV on average (98% of their mean size), and too low in each. On the same structures the error was 0.26 eV (77%) in HSE06-D3(BJ), 0.21 eV (62%) in rev-vdW-DF2, 0.19 eV (57%) in RPBE. An apparent activation energy of sticking is only a rough measure of the saddle's energy from the gas. RPBE has no dispersion term, so can put a state that dispersion binds, as it does a large adsorbed molecule, far too high. The methods' agreement is therefore also counted without it."}, {"for": ["(110), at two bonded surface atoms (bare Si and bare Si)"], "about": "Plane-wave PAW DFT on slabs in the DFT code, with no zero-point terms. A learned potential proposed the structures, r²SCAN+rVV10 converged them, and any other method is a single point on those. This sort of step missed our check against measurements. Against 3 measured activation energies of hydrides' and HCl's sticking on Si(001) and Ge(001), with zero-point terms added and the lowest of our mechanisms for each, r²SCAN+rVV10 was off by 0.33 eV on average (98% of their mean size), and too low in each. On the same structures the error was 0.26 eV (77%) in HSE06-D3(BJ), 0.21 eV (62%) in rev-vdW-DF2, 0.19 eV (57%) in RPBE. An apparent activation energy of sticking is only a rough measure of the saddle's energy from the gas. RPBE has no dispersion term, so can put a state that dispersion binds, as it does a large adsorbed molecule, far too high. The methods' agreement is therefore also counted without it. A value “on a cluster” is a hybrid's on the slab, corrected to the named method on a cluster that is cut from it, and so isn't independent of that hybrid's."}], "members": [{"member": "(001)-2×1 with rebonded SB steps, at two neighbouring rebonded atoms at a step's foot (bare Si and bare Si)", "note": "Its own record lists a doubt.", "r²SCAN+rVV10": 0.12, "HSE06-D3(BJ)": 0.11, "rev-vdW-DF2": 0.12, "RPBE": 0.17}, {"member": "(110), at two bonded surface atoms (bare Si and bare Si)", "r²SCAN+rVV10": 0.08, "CCSD(T) on a cluster": 0.16, "HSE06-D3(BJ)": 0.07, "rev-vdW-DF2": 0.08, "RPBE": 0.21, "ωB97M-V on a cluster": 0.16}], "agreement": {"margin": 0.03, "all methods but RPBE and CCSD(T) on a cluster and ωB97M-V on a cluster": {"on_each_member's_sign": {"agree": 2, "disagree": 0}, "on_each_pair's_order": {"agree": 1, "disagree": 0}}, "all methods": {"on_each_member's_sign": {"agree": 2, "disagree": 0}, "on_each_pair's_order": {"agree": 0, "disagree": 1}}, "HSE06-D3(BJ) against r²SCAN+rVV10": {"on_each_member's_sign": {"agree": 2, "disagree": 0}, "on_each_pair's_order": {"agree": 1, "disagree": 0}, "mean_difference": -0.01, "mean_absolute_difference_as_percent_of_the_mean_size": 10.0, "mean_absolute_difference_in_changes_between_members_as_percent_of_their_mean_size": 0.0}, "rev-vdW-DF2 against r²SCAN+rVV10": {"on_each_member's_sign": {"agree": 2, "disagree": 0}, "on_each_pair's_order": {"agree": 1, "disagree": 0}, "mean_difference": 0.0, "mean_absolute_difference_as_percent_of_the_mean_size": 0.0, "mean_absolute_difference_in_changes_between_members_as_percent_of_their_mean_size": 0.0}, "RPBE against r²SCAN+rVV10": {"on_each_member's_sign": {"agree": 2, "disagree": 0}, "on_each_pair's_order": {"agree": 0, "disagree": 1}, "mean_difference": 0.09, "mean_absolute_difference_as_percent_of_the_mean_size": 90.0, "mean_absolute_difference_in_changes_between_members_as_percent_of_their_mean_size": 200.0}}}, {"quantity": "the saddle's energy from the gas, in eV", "methods_and_checks": [{"for": ["(001)-2×1 with rebonded SB steps, at two neighbouring rebonded atoms at a step's foot (bare Si and bare Si)"], "about": "Plane-wave PAW DFT on slabs in the DFT code, with no zero-point terms. A learned potential proposed the structures, r²SCAN+rVV10 converged them, and any other method is a single point on those. This sort of step missed our check against measurements. Against 3 measured activation energies of hydrides' and HCl's sticking on Si(001) and Ge(001), with zero-point terms added and the lowest of our mechanisms for each, r²SCAN+rVV10 was off by 0.33 eV on average (98% of their mean size), and too low in each. On the same structures the error was 0.26 eV (77%) in HSE06-D3(BJ), 0.21 eV (62%) in rev-vdW-DF2, 0.19 eV (57%) in RPBE. An apparent activation energy of sticking is only a rough measure of the saddle's energy from the gas. RPBE has no dispersion term, so can put a state that dispersion binds, as it does a large adsorbed molecule, far too high. The methods' agreement is therefore also counted without it."}, {"for": ["(110), at two bonded surface atoms (bare Si and bare Si)"], "about": "Plane-wave PAW DFT on slabs in the DFT code, with no zero-point terms. A learned potential proposed the structures, r²SCAN+rVV10 converged them, and any other method is a single point on those. This sort of step missed our check against measurements. Against 3 measured activation energies of hydrides' and HCl's sticking on Si(001) and Ge(001), with zero-point terms added and the lowest of our mechanisms for each, r²SCAN+rVV10 was off by 0.33 eV on average (98% of their mean size), and too low in each. On the same structures the error was 0.26 eV (77%) in HSE06-D3(BJ), 0.21 eV (62%) in rev-vdW-DF2, 0.19 eV (57%) in RPBE. An apparent activation energy of sticking is only a rough measure of the saddle's energy from the gas. RPBE has no dispersion term, so can put a state that dispersion binds, as it does a large adsorbed molecule, far too high. The methods' agreement is therefore also counted without it. A value “on a cluster” is a hybrid's on the slab, corrected to the named method on a cluster that is cut from it, and so isn't independent of that hybrid's."}], "members": [{"member": "(001)-2×1 with rebonded SB steps, at two neighbouring rebonded atoms at a step's foot (bare Si and bare Si)", "note": "Its own record lists a doubt.", "r²SCAN+rVV10": -0.29, "HSE06-D3(BJ)": -0.5, "rev-vdW-DF2": -0.51, "RPBE": 0.17}, {"member": "(110), at two bonded surface atoms (bare Si and bare Si)", "r²SCAN+rVV10": -0.45, "CCSD(T) on a cluster": -0.38, "HSE06-D3(BJ)": -0.57, "rev-vdW-DF2": -0.42, "RPBE": 0.21, "ωB97M-V on a cluster": -0.48}], "agreement": {"margin": 0.03, "all methods but RPBE and CCSD(T) on a cluster and ωB97M-V on a cluster": {"on_each_member's_sign": {"agree": 2, "disagree": 0}, "on_each_pair's_order": {"agree": 0, "disagree": 1}}, "all methods": {"on_each_member's_sign": {"agree": 0, "disagree": 2}, "on_each_pair's_order": {"agree": 0, "disagree": 1}}, "HSE06-D3(BJ) against r²SCAN+rVV10": {"on_each_member's_sign": {"agree": 2, "disagree": 0}, "on_each_pair's_order": {"agree": 1, "disagree": 0}, "mean_difference": -0.165, "mean_absolute_difference_as_percent_of_the_mean_size": 44.6, "mean_absolute_difference_in_changes_between_members_as_percent_of_their_mean_size": 56.3}, "rev-vdW-DF2 against r²SCAN+rVV10": {"on_each_member's_sign": {"agree": 2, "disagree": 0}, "on_each_pair's_order": {"agree": 0, "disagree": 1}, "mean_difference": -0.095, "mean_absolute_difference_as_percent_of_the_mean_size": 33.8, "mean_absolute_difference_in_changes_between_members_as_percent_of_their_mean_size": 156.2}, "RPBE against r²SCAN+rVV10": {"on_each_member's_sign": {"agree": 0, "disagree": 2}, "on_each_pair's_order": {"agree": 0, "disagree": 1}, "mean_difference": 0.56, "mean_absolute_difference_as_percent_of_the_mean_size": 151.4, "mean_absolute_difference_in_changes_between_members_as_percent_of_their_mean_size": 125.0}}}, {"quantity": "the adsorption energy, in eV", "methods_and_checks": [{"for": ["(001)-2×1 with rebonded SB steps, at two neighbouring rebonded atoms at a step's foot (bare Si and bare Si)"], "about": "Plane-wave PAW DFT on slabs in the DFT code, with no zero-point terms. A learned potential proposed the structures, r²SCAN+rVV10 converged them, and any other method is a single point on those. This sort of step missed our check against measurements. Against 3 measured activation energies of hydrides' and HCl's sticking on Si(001) and Ge(001), with zero-point terms added and the lowest of our mechanisms for each, r²SCAN+rVV10 was off by 0.33 eV on average (98% of their mean size), and too low in each. On the same structures the error was 0.26 eV (77%) in HSE06-D3(BJ), 0.21 eV (62%) in rev-vdW-DF2, 0.19 eV (57%) in RPBE. An apparent activation energy of sticking is only a rough measure of the saddle's energy from the gas. RPBE has no dispersion term, so can put a state that dispersion binds, as it does a large adsorbed molecule, far too high. The methods' agreement is therefore also counted without it."}, {"for": ["(110), at two bonded surface atoms (bare Si and bare Si)"], "about": "Plane-wave PAW DFT on slabs in the DFT code, with no zero-point terms. A learned potential proposed the structures, r²SCAN+rVV10 converged them, and any other method is a single point on those. This sort of step missed our check against measurements. Against 3 measured activation energies of hydrides' and HCl's sticking on Si(001) and Ge(001), with zero-point terms added and the lowest of our mechanisms for each, r²SCAN+rVV10 was off by 0.33 eV on average (98% of their mean size), and too low in each. On the same structures the error was 0.26 eV (77%) in HSE06-D3(BJ), 0.21 eV (62%) in rev-vdW-DF2, 0.19 eV (57%) in RPBE. An apparent activation energy of sticking is only a rough measure of the saddle's energy from the gas. RPBE has no dispersion term, so can put a state that dispersion binds, as it does a large adsorbed molecule, far too high. The methods' agreement is therefore also counted without it. A value “on a cluster” is a hybrid's on the slab, corrected to the named method on a cluster that is cut from it, and so isn't independent of that hybrid's."}], "members": [{"member": "(001)-2×1 with rebonded SB steps, at two neighbouring rebonded atoms at a step's foot (bare Si and bare Si)", "note": "Its own record lists a doubt.", "r²SCAN+rVV10": -0.42, "HSE06-D3(BJ)": -0.6, "rev-vdW-DF2": -0.64, "RPBE": 0.04}, {"member": "(110), at two bonded surface atoms (bare Si and bare Si)", "r²SCAN+rVV10": -0.54, "CCSD(T) on a cluster": -0.54, "HSE06-D3(BJ)": -0.65, "rev-vdW-DF2": -0.5, "RPBE": 0.13, "ωB97M-V on a cluster": -0.64}], "agreement": {"margin": 0.03, "all methods but RPBE and CCSD(T) on a cluster and ωB97M-V on a cluster": {"on_each_member's_sign": {"agree": 2, "disagree": 0}, "on_each_pair's_order": {"agree": 0, "disagree": 1}}, "all methods": {"on_each_member's_sign": {"agree": 0, "disagree": 2}, "on_each_pair's_order": {"agree": 0, "disagree": 1}}, "HSE06-D3(BJ) against r²SCAN+rVV10": {"on_each_member's_sign": {"agree": 2, "disagree": 0}, "on_each_pair's_order": {"agree": 1, "disagree": 0}, "mean_difference": -0.145, "mean_absolute_difference_as_percent_of_the_mean_size": 30.2, "mean_absolute_difference_in_changes_between_members_as_percent_of_their_mean_size": 58.3}, "rev-vdW-DF2 against r²SCAN+rVV10": {"on_each_member's_sign": {"agree": 2, "disagree": 0}, "on_each_pair's_order": {"agree": 0, "disagree": 1}, "mean_difference": -0.09, "mean_absolute_difference_as_percent_of_the_mean_size": 27.1, "mean_absolute_difference_in_changes_between_members_as_percent_of_their_mean_size": 216.7}, "RPBE against r²SCAN+rVV10": {"on_each_member's_sign": {"agree": 0, "disagree": 2}, "on_each_pair's_order": {"agree": 0, "disagree": 1}, "mean_difference": 0.565, "mean_absolute_difference_as_percent_of_the_mean_size": 117.7, "mean_absolute_difference_in_changes_between_members_as_percent_of_their_mean_size": 175.0}}}, {"quantity": "the reaction energy, in eV", "methods_and_checks": [{"for": ["(001)-2×1 with rebonded SB steps, at two neighbouring rebonded atoms at a step's foot (bare Si and bare Si)"], "about": "Plane-wave PAW DFT on slabs in the DFT code, with no zero-point terms. A learned potential proposed the structures, r²SCAN+rVV10 converged them, and any other method is a single point on those. This sort of step missed our check against measurements. Against 3 measured activation energies of hydrides' and HCl's sticking on Si(001) and Ge(001), with zero-point terms added and the lowest of our mechanisms for each, r²SCAN+rVV10 was off by 0.33 eV on average (98% of their mean size), and too low in each. On the same structures the error was 0.26 eV (77%) in HSE06-D3(BJ), 0.21 eV (62%) in rev-vdW-DF2, 0.19 eV (57%) in RPBE. An apparent activation energy of sticking is only a rough measure of the saddle's energy from the gas. RPBE has no dispersion term, so can put a state that dispersion binds, as it does a large adsorbed molecule, far too high. The methods' agreement is therefore also counted without it."}, {"for": ["(110), at two bonded surface atoms (bare Si and bare Si)"], "about": "Plane-wave PAW DFT on slabs in the DFT code, with no zero-point terms. A learned potential proposed the structures, r²SCAN+rVV10 converged them, and any other method is a single point on those. This sort of step missed our check against measurements. Against 3 measured activation energies of hydrides' and HCl's sticking on Si(001) and Ge(001), with zero-point terms added and the lowest of our mechanisms for each, r²SCAN+rVV10 was off by 0.33 eV on average (98% of their mean size), and too low in each. On the same structures the error was 0.26 eV (77%) in HSE06-D3(BJ), 0.21 eV (62%) in rev-vdW-DF2, 0.19 eV (57%) in RPBE. An apparent activation energy of sticking is only a rough measure of the saddle's energy from the gas. RPBE has no dispersion term, so can put a state that dispersion binds, as it does a large adsorbed molecule, far too high. The methods' agreement is therefore also counted without it. A value “on a cluster” is a hybrid's on the slab, corrected to the named method on a cluster that is cut from it, and so isn't independent of that hybrid's."}], "members": [{"member": "(001)-2×1 with rebonded SB steps, at two neighbouring rebonded atoms at a step's foot (bare Si and bare Si)", "note": "Its own record lists a doubt.", "r²SCAN+rVV10": -2.94, "HSE06-D3(BJ)": -3.09, "rev-vdW-DF2": -2.93, "RPBE": -2.38}, {"member": "(110), at two bonded surface atoms (bare Si and bare Si)", "r²SCAN+rVV10": -2.81, "CCSD(T) on a cluster": -2.88, "HSE06-D3(BJ)": -2.92, "rev-vdW-DF2": -2.58, "RPBE": -1.85, "ωB97M-V on a cluster": -2.88}], "agreement": {"margin": 0.03, "all methods but RPBE and CCSD(T) on a cluster and ωB97M-V on a cluster": {"on_each_member's_sign": {"agree": 2, "disagree": 0}, "on_each_pair's_order": {"agree": 1, "disagree": 0}}, "all methods": {"on_each_member's_sign": {"agree": 2, "disagree": 0}, "on_each_pair's_order": {"agree": 1, "disagree": 0}}, "HSE06-D3(BJ) against r²SCAN+rVV10": {"on_each_member's_sign": {"agree": 2, "disagree": 0}, "on_each_pair's_order": {"agree": 1, "disagree": 0}, "mean_difference": -0.13, "mean_absolute_difference_as_percent_of_the_mean_size": 4.5, "mean_absolute_difference_in_changes_between_members_as_percent_of_their_mean_size": 30.8}, "rev-vdW-DF2 against r²SCAN+rVV10": {"on_each_member's_sign": {"agree": 2, "disagree": 0}, "on_each_pair's_order": {"agree": 1, "disagree": 0}, "mean_difference": 0.12, "mean_absolute_difference_as_percent_of_the_mean_size": 4.2, "mean_absolute_difference_in_changes_between_members_as_percent_of_their_mean_size": 169.2}, "RPBE against r²SCAN+rVV10": {"on_each_member's_sign": {"agree": 2, "disagree": 0}, "on_each_pair's_order": {"agree": 1, "disagree": 0}, "mean_difference": 0.76, "mean_absolute_difference_as_percent_of_the_mean_size": 26.4, "mean_absolute_difference_in_changes_between_members_as_percent_of_their_mean_size": 307.7}}}]}